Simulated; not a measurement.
{"series": "Knocking atoms off bare TiN(100), then modified (added Cl: 6 in the cell, or 8.4 per nm²), along the normal", "what_changes": "the kicked atoms", "about": "These values are gathered from the members' own records, and the series may have further members that aren't given here. A pair of members is compared in the methods that have both. The methods disagree on it if two put it in opposite orders, each by more than any stated margin, and it's otherwise too close to tell if one is within that margin. Signs are counted likewise. A percentage is null where the mean size is within the margin. Agreement between methods doesn't show that they're right.", "quantities": [{"quantity": "the least kick that takes it off, in eV", "methods_and_checks": ["Molecular dynamics in r²SCAN in VASP, on few k-points, with each threshold found to within 3%. Where surfaces are compared, each has one site, chosen for its few bonds to the host, and beside a foreign atom if any is. It needn't be the easiest site. A group's atoms all get the same velocity, and the threshold for a recoil of just one of them could be quite different. A sample was searched again in other functionals. Three thresholds in r²SCAN were checked against electron-beam damage. A threshold's largest part is the energy to free an atom, which was checked by 24 elements' cohesive energies, without zero-point or spin–orbit terms. In r²SCAN those are a mean of 0.36 eV (6%) off, and the differences between elements 0.51 eV (25%), of which 94% have the right sign. The three thresholds meet the marks that were set beforehand, and those differences miss theirs, of 20%. Neither check has a surface of this sort, so it's unchecked."], "members": [{"member": "Cl from atom 68, with 1 bond to Ti", "r²SCAN": 3.65}, {"member": "TiCl from atom 48, with 5 bonds to N", "r²SCAN": 10.4}]}, {"quantity": "the frozen removal energy, in eV", "methods_and_checks": ["In VASP, on few k-points. The energy to take the kicked atoms far away with every atom frozen, theirs and the slab's, as single points on the r²SCAN structure. The slab and the free atoms are each neutral, and each the lowest that a few starting spins led to. The other methods start from r²SCAN's electronic states, and only rVV10 has long-range dispersion. Nothing relaxes, so it's more than a desorption energy. It can't be measured."], "members": [{"member": "Cl from atom 68, with 1 bond to Ti", "r²SCAN": 3.58, "r²SCAN+rVV10": 3.79, "PBEsol": 3.75, "RPBE": 2.96}, {"member": "TiCl from atom 48, with 5 bonds to N", "r²SCAN": 7.9, "r²SCAN+rVV10": 8.42, "PBEsol": 8.99, "RPBE": 6.81}], "agreement": {"margin": 0.1, "all methods": {"on_each_member's_sign": {"agree": 2, "disagree": 0}, "on_each_pair's_order": {"agree": 1, "disagree": 0}}, "r²SCAN+rVV10 against r²SCAN": {"on_each_member's_sign": {"agree": 2, "disagree": 0}, "on_each_pair's_order": {"agree": 1, "disagree": 0}, "mean_difference": 0.365, "mean_absolute_difference_as_percent_of_the_mean_size": 6.4, "mean_absolute_difference_in_changes_between_members_as_percent_of_their_mean_size": 7.2}, "PBEsol against r²SCAN": {"on_each_member's_sign": {"agree": 2, "disagree": 0}, "on_each_pair's_order": {"agree": 1, "disagree": 0}, "mean_difference": 0.63, "mean_absolute_difference_as_percent_of_the_mean_size": 11.0, "mean_absolute_difference_in_changes_between_members_as_percent_of_their_mean_size": 21.3}, "RPBE against r²SCAN": {"on_each_member's_sign": {"agree": 2, "disagree": 0}, "on_each_pair's_order": {"agree": 1, "disagree": 0}, "mean_difference": -0.855, "mean_absolute_difference_as_percent_of_the_mean_size": 14.9, "mean_absolute_difference_in_changes_between_members_as_percent_of_their_mean_size": 10.9}}}]}